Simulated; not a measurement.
{"formula": "Pb2V2O5(SeO3)2", "space_group": "P-1", "property": "relaxed structure and ground state", "method": {"name": "optB88-vdW", "program": "VASP 6.6.1", "in_general": "The crystal is relaxed with density functional theory in VASP, a plane-wave PAW code, using optB88-vdW, a nonlocal van der Waals functional, with spin. DFT starts from a learned potential's guess (PET-MAD or PET-OMat) where that lies near the starting structure, and from the starting structure too where the guess goes far. A few collinear magnetic orders are tried wherever a moment survives, and the relaxation keeps the starting symmetry unless such an order lowers it. All this is at 0 K, for perfectly ordered crystals, without zero-point energy, spin–orbit coupling or a Hubbard U. VASP gives the energies, forces and stresses, and our own optimiser moves the atoms and the cell, with the stress corrected for the finite cutoff.", "caveats": ["Spin–orbit coupling, which is left out, may narrow this gap. In our tests on 186 insulators with lead, pooled over methods from PBE and r²SCAN to hybrids and G₀W₀, it took 0.3 eV off the gap in the median, and up to 1.4."]}, "values": {"volume_Å3_per_atom": 14.21, "density_g_per_cm3": 5.84, "formation_energy_eV_per_atom": -1.744, "band_gap_eV": 2.37, "least_direct_gap_eV": 2.44, "magnetic_order": "none"}, "structure": {"cell": {"a": 6.862, "b": 7.21, "c": 9.895, "alpha": 96.75, "beta": 92.94, "gamma": 95.25}, "sites": [["Pb", "2i", 0.1286, 0.4507, 0.2546], ["Pb", "2i", 0.175, 0.1422, 0.898], ["V", "2i", 0.334, 0.9462, 0.2477], ["V", "2i", 0.3356, 0.8387, 0.55], ["Se", "2i", 0.3376, 0.6616, 0.95], ["Se", "2i", 0.3396, 0.4, 0.5982], ["O", "2i", 0.1176, 0.7532, 0.9213], ["O", "2i", 0.1136, 0.731, 0.5332], ["O", "2i", 0.1331, 0.7881, 0.226], ["O", "2i", 0.2278, 0.3992, 0.7483], ["O", "2i", 0.2609, 0.1283, 0.1774], ["O", "2i", 0.2698, 0.4714, 0.0376], ["O", "2i", 0.3305, 0.0257, 0.4347], ["O", "2i", 0.3635, 0.9735, 0.7078], ["O", "2i", 0.4433, 0.7029, 0.3686], ["O", "2i", 0.4536, 0.8241, 0.0884], ["O", "2i", 0.4622, 0.6309, 0.6228]], "relaxed_in": "optB88-vdW", "starting_structure": "a measured one from the Crystallography Open Database", "before_relaxation": {"space_group": "P-1", "cell": {"a": 6.832, "b": 7.181, "c": 9.857, "alpha": 96.03, "beta": 93.66, "gamma": 95.45}, "sites": [["Pb", "2i", 0.1366, 0.4492, 0.2531], ["Pb", "2i", 0.1778, 0.1435, 0.8967], ["V", "2i", 0.3343, 0.9421, 0.2479], ["V", "2i", 0.3427, 0.8411, 0.5517], ["Se", "2i", 0.3335, 0.6621, 0.953], ["Se", "2i", 0.3416, 0.403, 0.6021], ["O", "2i", 0.1173, 0.7511, 0.9223], ["O", "2i", 0.1202, 0.7345, 0.5298], ["O", "2i", 0.1332, 0.785, 0.2276], ["O", "2i", 0.2287, 0.3922, 0.7468], ["O", "2i", 0.2608, 0.1207, 0.175], ["O", "2i", 0.2685, 0.4733, 0.0389], ["O", "2i", 0.3345, 0.0283, 0.4327], ["O", "2i", 0.3615, 0.972, 0.7088], ["O", "2i", 0.4472, 0.7025, 0.3676], ["O", "2i", 0.451, 0.8193, 0.0872], ["O", "2i", 0.4632, 0.6279, 0.6275]]}}, "measured": ["Measured at an unlisted temperature: a = 6.832 Å, b = 7.181 Å, c = 9.857 Å, α = 96.03°, β = 93.66° and γ = 95.45° (Li et al., Inorganic Chemistry, 2010; COD 4315913). The relaxed volume is 1.2% larger. In the measured cell, the relaxed fractional coordinates put every atom within 0.07 Å of its measured place."], "notes_on_the_results": {"notes": ["Relaxed Pb₂V₂O₅(SeO₃)₂: space group P-1, 34 atoms in the primitive cell, 14.21 Å³ per atom, 5.84 g/cm³", "Neighbours: Pb1 has 6 O at 2.42 to 2.79 Å [2 more O at 3.08 to 3.13 Å]. Pb2 has 8 O at 2.51 to 2.85 Å [1 more O at 3.42 Å]. V1 and V2 have 6 O (5 at 1.64 to 2.14 and 1 at 2.39 to 2.40 Å) [VO₆ octahedron, uneven bonds, angles 72 to 108°]. Se1 and Se2 have 3 O at 1.71 to 1.80 Å [SeO₃ trigonal pyramid]. O1 has 1 Se at 1.73 Å and 3 Pb (1 at 2.59, 1 at 2.83 and 1 at 2.85 Å). O2 has 1 V at 1.64 Å. O3 has 1 V at 1.69 Å and 2 Pb at 2.48 and 2.51 Å. O4 and O6 have 1 Se at 1.71 to 1.75 Å and 2 Pb at 2.42 to 2.76 Å. O5 has 1 V at 1.66 Å and 2 Pb at 2.62 and 2.81 Å. O7 has 3 V (2 at 1.87 and 1 at 2.40 Å, the nearest two 116° apart). O8 has 2 V at 1.73 and 2.11 Å (108° apart) and 1 Pb at 2.59 Å. O9 has 1 Se at 1.76 Å, 2 V at 2.14 and 2.39 Å and 1 Pb at 2.79 Å. O10 has 1 Se at 1.80 Å, 1 V at 1.97 Å (Se–O–V 128°) and 1 Pb at 2.53 Å. O11 has 1 Se at 1.78 Å and 1 V at 1.99 Å (Se–O–V 120°). The shortest V–V distance is 3.12 Å, Pb–V 3.68 Å and Pb–Pb 3.82 Å.", "Formation energy: −1.744 eV per atom, from fcc Pb (space group Fm-3m), bcc V (space group Im-3m), trigonal Se (space group P3_121) and O₂ molecules.", "Magnetism: no moments survive from a start with parallel spins.", "Band gap (optB88-vdW): 2.37 eV, indirect, from a point near k = (0.24, 0.06, −0.46) to a point near k = (−0.42, 0.39, 0.37). The least direct gap is 2.44 eV, at a point near k = (0.3, 0.1, −0.42). Spin–orbit coupling, which is left out, may narrow this gap. In our tests on 186 insulators with lead, pooled over methods from PBE and r²SCAN to hybrids and G₀W₀, it took 0.3 eV off the gap in the median, and up to 1.4. Here k is in the reciprocal axes of the conventional cell."]}, "run_times": {"this_calculation": ["The learned potential PET-OMat, first guess at the structure, which DFT may not use (34 atoms): 12 s on 4 vCPUs (AMD EPYC).", "VASP, optB88-vdW single point (34 atoms, 12 k-points, spin-polarised, light settings): 4.0 min on 32 vCPUs (Intel Xeon).", "The learned potential PET-OMat, finite-difference Hessian to precondition DFT's relaxation, 3 runs (34 atoms): 16 to 20 s each on 4 vCPUs (AMD EPYC), summing to 55 s.", "VASP, optB88-vdW relaxation, 3 runs (34 atoms): from 6.6 min (12 k-points, 3 steps) to 24 min (48 k-points, 3 steps) on 32 vCPUs, summing to 43 min.", "VASP, optB88-vdW single point with band energies (34 atoms, 24 k-points, bands at 197 k-points): 58 min on 32 vCPUs (AMD EPYC).", "Together these used 56 vCPU-hours."]}}